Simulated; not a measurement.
{"formula": "YCu3Al2", "space_group": "P6/mmm", "property": "optical response and colour of a metal", "method": {"name": "r²SCAN", "program": "dft", "known_error": "In our tests on 21 metals, its reflectance near 633 nm missed the measured one by 4 percentage points in the median, but by 19 to 28 in copper, TiN and AuAl₂, and in an earlier test by 38 in VN."}, "notes": ["The spectrum is that of independent particles, without local fields or spin–orbit coupling. The free electrons' damping isn't calculated, but taken as 0.1 eV. The transitions between bands are smeared by 0.1 eV, and their lifetimes, which would smooth peaks and dips, are left out.", "A reflectance is a flat surface's at normal incidence, and the colour is that of its mirror reflection in daylight. They and ε are means over polarisations. The film is free-standing and has that mean ε, and the sunlight is AM1.5G. The sphere is far smaller than the wavelength, and a value for a range is a mean over photon energy. The dip is the lowest clear local minimum from 390 to 750 nm, and its place is only rough.", "r²SCAN puts the filled d bands of Cu too high, so any transitions from them begin too low, in a true metal by some tenths of an eV.", "The lowest plasmon is taken as the first energy at which ε₁ rises through zero with an ε₂ under 2, or under 5 if that zero is sharp. The strongest peak of energy loss can lie far higher. Over 8 eV ε₁ often grazes zero, so the plasmon can be many eV wide, and another zero could have counted. Its energy hasn't been tested against measurement."], "values": {"unscreened_plasma_energy_of_free_electrons_eV": 5.46, "least_unscreened_plasma_energy_over_polarisations_eV": 5.18, "polarisation_of_plasmon_and_onset": "along c", "lowest_plasmon_eV": 14.54, "interband_onset_eV": null, "reflectance_percent": {"450 nm": 38, "550 nm": 40, "633 nm": 56, "650 nm": 59}, "permittivity_at_633_nm": {"ε1": -5.2, "ε2": 9.8}, "dip_in_reflectance": {"wavelength_nm": 510, "reflectance_percent": 36}, "interband_ε2": {"0.5 eV": 68, "0.75 eV": 33, "1 eV": 23, "1.25 eV": 18, "1.5 eV": 13, "2 eV": 9.0, "3 eV": 12, "5 eV": 8.1}, "plasmonic_quality_−ε1/ε2_at_633_nm": 0.53, "colour_CIELAB": {"L*": 71, "a*": 12, "b*": 6, "C*": 13}, "sunlight_absorbed_by_an_opaque_piece_percent": 40, "daylight_through_a_10_nm_film_percent": 46, "width_of_hyperbolic_range_eV": 0.0, "absorption_of_a_small_sphere_in_water_um2_per_um3": {"400 to 700 nm": 21, "700 to 1350 nm": 6.7}, "mean_interband_ε2_from_800_to_2500_nm": 28}, "structure": {"cell": {"a": 5.261, "c": 3.934}, "sites": [["Y", "1a", 0, 0, 0], ["Cu", "3g", 0.5, 0, 0.5], ["Al", "2c", "1/3", "2/3", 0]], "relaxed_in": "r²SCAN", "starting_structure": "a calculated one from the Open Quantum Materials Database"}, "ground_state": {"method": "r²SCAN", "program": "dft", "energy_above_hull_meV_per_atom": 62, "magnetic_order": "none"}, "notes_on_the_results": {"notes": ["The free electrons' plasma energy is 5.46 eV (5.2 across c and 6.0 along c). The plasmon is given for light polarised along c, where the crystal conducts best. That polarisation's ε₁ first rises through zero at 2.55 eV, but with an ε₂ of 9.6 that is too damped to count as a plasmon. The lowest zero that is sharp, or has little loss, is the plasmon at 14.54 eV.", "Up to 8 eV, the mean ε₂ of the transitions between bands has a local peak of 14 at 3.2 eV. For light polarised along c, the ε₂ of the transitions between bands is already over 1 at 0.3 eV, the lowest energy that is looked at, so no onset is given. A clear window, in which it stays under 1 just above the plasmon, is looked for only where the plasmon lies under 5 eV.", "At 633 nm, by axis, ε is −4.1 + 11i across c and −7.3 + 7.9i along c. Depending on the polarisation, it reflects 53% across c and 63% along c, a contrast of 10 points.", "Between 0.5 and 5 eV, a small sphere of it in water absorbs with its most prominent peak at 2.18 eV, where its cross-section for each volume is 28 μm² per μm³ and ε is −3.4 + 8.0i for the polarisation that absorbs most. By 5 eV that cross-section has risen further, to 66. The sphere's plasmon needs ε₁ near −3.5 and a small ε₂.", "From 2.24 eV to 2.55 eV, ε₁ is negative for one polarisation and positive for another, and that is the widest of several such stretches. But to count as hyperbolic it has to be larger in size than ε₂ in both, and no such range is 0.05 eV wide. Within that stretch it comes nearest at 2.32 eV, where ε is 1.5 + 7.6i across c and −1.5 + 8.3i along c.", "The remaining notes are on the crystal's structure and ground state.", "The crystal lies 62 meV per atom above another structure of this formula, one built by analogy with a form of CeCu₃Al₂, in space group Cmmm."]}, "run_times": {"this_property": ["r²SCAN single point with independent-particle optics (6 atoms, 704 k-points, 72 bands, k·p interpolation between the k-points): 65 s on 4 vCPUs (Intel Xeon)."]}}